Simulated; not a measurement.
{"formula": "KYbSiS4", "space_group": "P2_1", "property": "relaxed structure and ground state", "method": {"name": "vdW-DF2", "program": "VASP 6.6.1", "in_general": "The crystal is relaxed with density functional theory in VASP, a plane-wave PAW code, using vdW-DF2, a nonlocal van der Waals functional, with spin. DFT starts from a learned potential's guess (PET-MAD or PET-OMat) where that lies near the starting structure, and from the starting structure too where the guess goes far. A few collinear magnetic orders are tried wherever a moment survives, and the relaxation keeps the starting symmetry unless such an order lowers it. All this is at 0 K, for perfectly ordered crystals, without zero-point energy, spin–orbit coupling or a Hubbard U. VASP gives the energies, forces and stresses, and our own optimiser moves the atoms and the cell, with the stress corrected for the finite cutoff.", "caveats": ["The ground state's runs didn't search the filling of the open d or f shell, so a state of lower energy, perhaps with a gap, may have been missed."]}, "notes": ["Yb's 4f electrons are in the valence. Functionals often place such levels poorly, and we haven't tested vdW-DF2 on them."], "caution": "Some of these results are doubtful; see the notes after them.", "values": {"volume_Å3_per_atom": 26.3, "density_g_per_cm3": 3.32, "formation_energy_eV_per_atom": -1.365, "band_gap_eV": 0.0, "magnetic_order": "antiferromagnetic", "net_spin_moment_μB_per_formula_unit": 0.0, "largest_atomic_spin_moment_μB": 0.54}, "structure": {"cell": {"a": 6.629, "b": 6.78, "c": 8.583, "beta": 107.36}, "sites": [["K", "2a", 0.2266, 0, 0.4343], ["Yb", "2a", 0.2649, 0.9699, 0.9447], ["Si", "2a", 0.2818, 0.5199, 0.1808], ["S", "2a", 0.0784, 0.5759, 0.9366], ["S", "2a", 0.0848, 0.5224, 0.338], ["S", "2a", 0.4808, 0.2484, 0.7729], ["S", "2a", 0.4691, 0.2548, 0.204]], "relaxed_in": "vdW-DF2", "starting_structure": "a measured one from the Crystallography Open Database", "before_relaxation": {"space_group": "P2_1", "cell": {"a": 6.316, "b": 6.557, "c": 8.571, "beta": 108.09}, "sites": [["K", "2a", 0.2301, 0, 0.4358], ["Yb", "2a", 0.2693, 0.9786, 0.9505], ["Si", "2a", 0.2821, 0.5157, 0.174], ["S", "2a", 0.0746, 0.5715, 0.931], ["S", "2a", 0.0833, 0.5148, 0.3298], ["S", "2a", 0.4751, 0.2507, 0.7815], ["S", "2a", 0.4825, 0.2515, 0.2002]]}}, "measured": ["Measured at 298 K: a = 6.316 Å, b = 6.557 Å, c = 8.571 Å and β = 108.09° (Zeitschrift für Kristallographie - New Crystal Structures 220, 293, 2005; COD 8102900). The relaxed volume is 9.1% larger. In the measured cell, the relaxed fractional coordinates put every atom within 0.11 Å of its measured place."], "notes_on_the_results": {"notes": ["Relaxed KYbSiS₄: space group P2_1, 14 atoms in the primitive cell, 26.30 Å³ per atom, 3.32 g/cm³", "Neighbours: K has 8 S at 3.24 to 3.69 Å [1 more S at 4.40 Å]. Yb has 7 S at 2.83 to 3.01 Å. Si has 4 S (1 at 2.14 and 3 at 2.16 Å) [SiS₄ tetrahedron, angles 102 to 115°]. S1 has 1 Si at 2.16 Å, 2 Yb at 2.85 and 2.94 Å and 1 K at 3.26 Å. S2 has 1 Si at 2.14 Å, 1 Yb at 2.83 Å and 3 K (1 at 3.24, 1 at 3.40 and 1 at 3.69 Å). S3 and S4 have 1 Si at 2.16 Å, 2 Yb at 2.87 to 3.01 Å and 2 K at 3.35 to 3.57 Å. The shortest Yb–Si distance is 3.48 Å and K–Si 3.89 Å.", "DFT ends in this structure both from the starting structure and from a learned potential's guess.", "Formation energy: −1.365 eV per atom, from bcc K (space group Im-3m), fcc Yb (space group Fm-3m), Si (space group Fd-3m) and orthorhombic S₈ (space group Fddd).", "Magnetism: undecided, since the lowest states are too close to rank with confidence. One has a net moment of 1.0 μB per formula unit, and the results here are for another, which is antiferromagnetic, with no net moment. Spins are opposed in all of the Yb–Yb pairs at 4.51 Å and in all at 5.17 Å. The spins form alternating (010) layers, 3.4 Å apart. The moments within atomic spheres, whose radii are about 0.4 of each atom's shortest bond and so grow with it, are Yb ±0.54, S2 ±0.04 μB.", "No state is clearly lower than this one, of those found from 11 collinear starts. On the structure relaxed from parallel spins, rougher runs with fewer k-points give the states these energies in meV per Yb, by the share of Yb–Yb pairs that are opposed: half at 4.51 Å, half at 5.17 Å, none at 6.63 Å and half at 8.13 Å, −2.5; all at 4.51 Å, all at 5.17 Å, none at 6.63 Å and none at 8.13 Å, −1.7; none at 4.51 Å, all at 5.17 Å, all at 6.63 Å and none at 8.13 Å, −1.2; none at 4.51 Å, all at 5.17 Å, all at 6.63 Å and all at 8.13 Å, −1.0; this order (all at 4.51 Å, all at 5.17 Å, none at 6.63 Å and all at 8.13 Å), −0.8; parallel, 0. With the full k-points, and relaxed only where that promised a gain, this state lies 0.9 meV per Yb below parallel spins. This order promised next to none, so its structure is the one to which the parallel start relaxed. The order that is lowest in the list has no final run to set against this one, so the pattern of the opposed spins is in doubt. The list leaves out further states, from −0.8 up.", "Band gap (vdW-DF2): none, or under 0.05 eV, as the valence and conduction bands touch or nearly do. They are at most 0.04 eV apart, and the search goes no further. The density of states at the Fermi level, averaged over about 0.1 eV, is 0.44 per eV per atom."], "on_the_method": {"caveats": ["This order promised next to none, so its structure is the one to which the parallel start relaxed. The order that is lowest in the list has no final run to set against this one, so the pattern of the opposed spins is in doubt."]}}, "run_times": {"this_calculation": ["VASP, vdW-DF2 single point, 11 runs (14 atoms): from 3.5 min (72 k-points, light settings) to 12 min (120 k-points, spin-polarised) on 16 vCPUs, summing to 68 min.", "VASP, vdW-DF2 single point, 9 runs (28 atoms, spin-polarised): from 8.6 min (40 k-points, light settings) to 16 min (60 k-points) on 32 vCPUs, summing to 1.7 h.", "The learned potential PET-OMat, finite-difference Hessian to precondition DFT's relaxation, 5 runs: from 10 s to 13 s (both of those: 14 atoms) on 4 vCPUs, summing to 56 s.", "VASP, vdW-DF2 relaxation, 3 runs (14 atoms, spin-polarised): from 21 min (24 k-points, 5 steps) to 3.8 h (60 k-points, 13 steps) on 16 vCPUs (AMD EPYC), summing to 4.9 h.", "VASP, vdW-DF2 relaxation, 2 runs (28 atoms, spin-polarised): 51 min (32 k-points, 5 steps) and 2.5 h (60 k-points, 10 steps) on 32 vCPUs (AMD EPYC).", "VASP, vdW-DF2 single point with band energies (14 atoms, 120 k-points, bands at 200 k-points, spin-polarised): 31 min on 16 vCPUs (AMD EPYC).", "Together these used 268 vCPU-hours."]}}